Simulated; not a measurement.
{"formula": "AlP", "space_group": "F-43m", "property": "thermal expansion", "method": {"name": "the quasi-harmonic approximation to first order (Grüneisen's relation), by finite displacements in r²SCAN", "program": "The DFT code for the forces and stresses, with our own scripts for the phonons and their sums", "known_error": "In our test of r²SCAN on 31 insulators without moments, mostly simple and all bonded in three dimensions, the mean coefficient near 300 K was typically 9% from the measured one, and nine in ten were within 20%."}, "notes": ["The phonons are frozen waves at 6 special wavevectors, in supercells of up to 12 atoms, with the crystal pulled and pushed by up to 0.8%.", "The modes and the stiffness are kept as at 0 K, so above 300 K a real crystal's coefficient usually rises further than these do.", "The full quasi-harmonic approximation, which lets the crystal soften as it swells, tends to overshoot in insulators. Here it takes each frequency as a straight line in the strain, which raised its value by 1 to 8% in our test on seven cubic crystals.", "In our test, a finer set of wavevectors typically moved the Grüneisen parameter of a group of modes by under 0.1, but by up to 0.4, and its mean frequency by up to 6%.", "Left out are defects, melting and other changes of phase, and any anharmonicity beyond the modes' shift with strain.", "A mean coefficient is over the directions, and at one temperature unless a range is named. The bulk moduli are Reuss's bound. Those at 0 and 300 K are the static lattice's at those temperatures' volumes, so they have only the softening that comes from swelling. The modes are grouped by frequency, and their Grüneisen parameters are weighted by heat capacity. Those, the thermal pressures and any compliances are at the volume of 0 K with zero-point motion, and the mean coefficient is the thermal pressure over three times the modulus there.", "The remaining notes are on the crystal's structure and ground state.", "The gap in r²SCAN is typically 20 to 30% too narrow, by our tests."], "values": {"mean_linear_expansion_at_300_K_1e-6_per_K": 3.5, "mean_linear_expansion_by_temperature_1e-6_per_K": {"100 K": -0.1, "200 K": 2.2, "300 K": 3.5, "400 K": 4.1, "500 K": 4.4, "700 K": 4.7, "1000 K": 4.8, "1300 K": 4.9}, "mean_linear_expansion_from_300_to_1000_K_1e-6_per_K": 4.5, "fully_quasi_harmonic_expansion_at_300_K_1e-6_per_K": 3.5, "mean_gruneisen_parameter_at_300_K": 0.56, "mean_frequency_by_third_of_the_modes_cm-1": {"lowest": 148, "middle": 343, "highest": 430}, "gruneisen_parameter_by_third_of_the_modes": {"lowest": -0.5, "middle": 1.1, "highest": 1.4}, "part_of_mean_expansion_by_third_of_the_modes_1e-6_per_K": {"lowest": -1.2, "middle": 2.2, "highest": 2.4}, "thermal_pressure_at_300_K_MPa_per_K": 0.92, "zero_point_swelling_percent_of_volume": 0.49, "volume_at_300_K_Å3_per_atom": 20.69, "density_at_300_K_g_per_cm3": 2.33, "static_bulk_modulus_GPa": 91, "bulk_modulus_at_0_K_GPa": 89, "bulk_modulus_at_300_K_GPa": 89, "heat_capacity_at_constant_pressure_at_300_K_J_per_K_mol_atoms": 20.5, "specific_heat_at_300_K_J_per_g_K": 0.709}, "measured": ["The measured heat capacity is 21.07 J/(K·mol of atoms), at 300 K (quoted by Adachi, Properties of Semiconductor Alloys, 2009).", "Measured: bulk modulus 95 GPa.", "Measured: density 2.4 g/cm³ (cubic, 300 K).", "Measured: heat capacity 10 cal/(mol K) (298 K).", "Measured: heat capacity 42.2 J/(mol K), or 21.1 J/(K·mol of atoms) (zincblende).", "Measured: heat capacity 42 J/(mol K), or 21 J/(K·mol of atoms) (298 K).", "Measured: linear thermal expansion coefficient 4.5 10⁻⁶/K (300 K).", "Measured: linear thermal expansion coefficient 4.5 10⁻⁶/K (zinc blende)."], "structure": {"cell": {"a": 5.479}, "sites": [["Al", "4a", 0, 0, 0], ["P", "4c", 0.25, 0.25, 0.25]], "relaxed_in": "r²SCAN", "starting_structure": "a measured one from the Crystallography Open Database"}, "ground_state": {"method": "r²SCAN", "program": "dft", "energy_above_hull_meV_per_atom": 0, "magnetic_order": "none"}, "notes_on_the_results": {"notes": ["The wavevectors were chosen by the learned potentials PET-OMAD and PET-MAD, which give 2.9 and 5.7 × 10⁻⁶/K for the mean coefficient, on structures that the potentials relaxed and DFT didn't. In our tests such a set typically missed a denser one's mean coefficient by 1%, and one time in ten by 4%.", "Modes with a negative Grüneisen parameter, which stiffen as the crystal swells, take 1.3 × 10⁻⁶/K from the mean coefficient, which is 27% of what the rest adds. They lie at 144 cm⁻¹ on average, with 51% of their kinetic energy on Al.", "In DFT the crystal passes our test of stability at the wavevectors that give these numbers, near the volume that zero-point motion gives it. It is stable throughout the zone in the learned potentials PET-OMAD, PET-MAD and PET-OMat, on structures that the potentials relaxed and DFT didn't.", "A separate calculation of its harmonic spectrum, by frozen waves, found no imaginary mode at its own wavevectors."]}, "run_times": {"this_property": ["The learned potential PET-OMAD, relaxation, and quasi-harmonic phonons in supercells (2-atom unit cell): 18 s on 4 vCPUs (Intel Xeon).", "The learned potential PET-MAD, relaxation, and quasi-harmonic phonons in supercells (2-atom unit cell): 26 s on 4 vCPUs (Intel Xeon).", "The learned potential PET-OMat, relaxation, and quasi-harmonic phonons in supercells (2-atom unit cell): 18 s on 4 vCPUs (Intel Xeon).", "r²SCAN single point, 31 runs: from 1 s (2 atoms, 8×8×8 k-mesh) to 41 s (12 atoms, 96 k-points) on 4 vCPUs, summing to 7.0 min.", "r²SCAN single point, 13 runs (12 atoms): from 5 s to 10 s (both of those: 108 k-points, 530 eV cutoff) on 16 vCPUs (AMD EPYC), summing to 87 s.", "Together these used 55 vCPU-minutes."]}}